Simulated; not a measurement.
{"formula": "Sr3Ca4Sn3N2", "space_group": "Cmmm", "property": "Bader charges", "method": {"name": "r²SCAN, with Bader's analysis of the density", "program": "our DFT code", "known_error": "In our tests on over 100 crystals, our DFT code's and VASP's mean charges of an element differed by 0.01 e in the median, and by about 0.3 e at most, in perchlorates, where our DFT code's match a calculation with all the electrons."}, "notes": ["Sites are numbered by element in the order of the structure's list, and are given only where an element's atoms differ by 0.05 e or more.", "A Bader charge is not an oxidation state: in a salt it's usually smaller, and in an alloy it also counts how the atoms share the space.", "Our own script averages the atoms' charges, and gives any maximum of the density on a bond between two like atoms of a non-metal or metalloid to those atoms.", "Electrons between the atoms, as in an electride, count as an atom's unless the density has a maximum there.", "The values leave out spin–orbit coupling."], "caution": "The crystal's structure or ground state is in some doubt; see the notes after the results.", "structure": {"cell": {"a": 4.875, "b": 24.703, "c": 5.211}, "sites": [["Sr", "2a", 0, 0, 0], ["Sr", "4j", 0, 0.1003, 0.5], ["Ca", "4i", 0, 0.1999, 0], ["Ca", "4i", 0, 0.3984, 0], ["Sn", "2c", 0.5, 0, 0.5], ["Sn", "4j", 0, 0.289, 0.5], ["N", "4i", 0, 0.1091, 0]], "relaxed_in": "r²SCAN", "starting_structure": "a calculated one from the Open Quantum Materials Database"}, "values": {"mean_charges_e": {"Sr": 1.32, "Ca": 1.35, "Sn": -1.76, "N": -2.04}, "charges_of_unlike_sites_e": {"Sn1": -2.43, "Sn2": -1.42}, "mean_basin_volumes_Å3": {"Sr": 20.1, "Ca": 15.5, "Sn": 50.0, "N": 20.7}}, "ground_state": {"method": "r²SCAN", "program": "our DFT code", "energy_above_hull_meV_per_atom": 11, "magnetic_order": "none"}, "notes_on_the_results": {"notes": ["The remaining notes are on the crystal's structure and ground state.", "The ground state's bands, in r²SCAN, touch or overlap only slightly, and that functional can close a real gap."]}, "run_times": {"this_property": ["Our DFT code, r²SCAN single point with Bader charges (12 atoms, 320 k-points): 12 s on 16 vCPUs (AMD EPYC)."]}}